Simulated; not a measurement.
{"material": "amorphous B₀.₆Hf₀.₄O₁.₇ on GaN", "family": "amorphous insulators on GaN and silicon carbide", "design": {"channel": "GaN", "host": "B", "guest": "Hf", "share": 0.4, "nitrogen": 0}, "what": "one periodic stack of amorphous B₀.₆Hf₀.₄O₁.₇ and GaN(0001), with two interfaces", "formula": "Ga120Hf17B26H18N120O82", "method": "Quenched from the melt with the learned potential PET-MAD, and partly relaxed in r²SCAN with the channel's inner planes held. The barriers use this stack's line-up, HSE06 edges for the channel, and dielectric-dependent PBE0 edges for the vibrating glass. The channel is two mirrored halves, whose backs are capped with hydrogen and face each other across a gap.", "check_against_measurements": {"summary": "Barriers for holes were compared with 18 photoemission values from three groups, mostly of simple oxides on GaN. A change of insulator within one group's values was 0.63 eV off, against 1.03 eV for predicting no change, but among the metal oxides alone it was hardly better than predicting no change. Barriers for electrons failed the same check (1.6 eV off, no better than no change), and oxynitrides, the interface's own dipole and the other properties are unchecked.", "properties": {"barrier for holes": {"bar": "missed, with an error in a change of 0.63 eV, where 0.5 was allowed and predicting no change gives 1.03", "least_change_taken_as_resolved": "0.65 eV"}}, "failed": {"barrier for electrons": "an error in a change of 1.63 eV, against a bar of 0.50 and 1.60 for predicting no change"}}, "known_limit": "Against 12 measured cases on GaN and SiC, ten of this method's conduction edges were within about 0.8 eV, as often high as low. MgO's was about 3 eV too low, and that of an oxide of Al and Ti 1.5 eV too high. So a change in the barrier for electrons between insulators was no better than predicting none.", "caveats": ["By our own rule, a cell is partly crystallised if its cations' strongest Bragg peak is over half a perfect crystal's. Glassy ones have 0.15 to 0.4 of it, and some lie between.", "The hybrid's gaps of these glasses can miss those of real films by about 2 eV either way. Silica's is 9.9 eV against a measured 8.9 (Afanas'ev and Stesmans, 2000), and MgO's barriers on GaN are 2.3 eV for holes and 0.1 for electrons, against a measured 1.2 and 2.8 (Supardan and colleagues, 2019)."], "quench_ps": 13.8, "partly_crystallised": false, "strongest_bragg_peak_of_the_cations": 0.233, "barriers_ev": {"electrons": 3.317, "holes": 1.416}, "r2scan_gap_at_one_k_point_ev": 1.907, "largest_force_left_ev_angstrom": 0.099, "structure_from_learned_potential": {"lattice_angstrom": [[9.567, 5.524, 0.0], [-9.567, 5.524, 0.0], [0.0, 0.0, 46.107]], "sites_fractional": [["Ga", 0.9939, 0.4922, 0.6062], ["Ga", 0.1695, 0.8296, 0.6085], ["Ga", 0.9963, 0.9987, 0.6077], ["Ga", 0.1593, 0.3323, 0.608], ["Ga", 0.3297, 0.6633, 0.6082], ["Ga", 0.3179, 0.1514, 0.6063], ["Ga", 0.4999, 0.5004, 0.6049], ["Ga", 0.661, 0.8213, 0.6081], ["Ga", 0.4982, 0.9931, 0.6111], ["Ga", 0.6572, 0.3311, 0.607], ["Ga", 0.836, 0.6637, 0.6099], ["Ga", 0.827, 0.1558, 0.6069], ["N", 0.1609, 0.6604, 0.5943], ["N", 0.3363, 0.9937, 0.5939], ["N", 0.1593, 0.1676, 0.5937], ["N", 0.3307, 0.4974, 0.5946], ["N", 0.4981, 0.8297, 0.5949], ["N", 0.4874, 0.3244, 0.5947], ["N", 0.6708, 0.6617, 0.5934], ["N", 0.8246, 0.9894, 0.5932], ["N", 0.6612, 0.1639, 0.5965], ["N", 0.8275, 0.4937, 0.5941], ["N", 0.0021, 0.8323, 0.5958], ["N", 0.9905, 0.3246, 0.5933], ["Ga", 0.1663, 0.6665, 0.552], ["Ga", 0.3344, 0.9986, 0.552], ["Ga", 0.1652, 0.167, 0.5518], ["Ga", 0.3325, 0.4998, 0.552], ["Ga", 0.5002, 0.8336, 0.5526], ["Ga", 0.4981, 0.3318, 0.5517], ["Ga", 0.6686, 0.6673, 0.5516], ["Ga", 0.8322, 0.9982, 0.5517], ["Ga", 0.6655, 0.1656, 0.5528], ["Ga", 0.8328, 0.4998, 0.5519], ["Ga", 0.0003, 0.8331, 0.5528], ["Ga", 0.9987, 0.3319, 0.5515], ["N", 0.0, 0.5, 0.5383], ["N", 0.1667, 0.8333, 0.5383], ["N", 0.0, 0.0, 0.5383], ["N", 0.1667, 0.3333, 0.5383], ["N", 0.3333, 0.6667, 0.5383], ["N", 0.3333, 0.1667, 0.5383], ["N", 0.5, 0.5, 0.5383], ["N", 0.6667, 0.8333, 0.5383], ["N", 0.5, 0.0, 0.5383], ["N", 0.6667, 0.3333, 0.5383], ["N", 0.8333, 0.6667, 0.5383], ["N", 0.8333, 0.1667, 0.5383], ["Ga", 0.0, 0.5, 0.4959], ["Ga", 0.1667, 0.8333, 0.4959], ["Ga", 0.0, 0.0, 0.4959], ["Ga", 0.1667, 0.3333, 0.4959], ["Ga", 0.3333, 0.6667, 0.4959], ["Ga", 0.3333, 0.1667, 0.4959], ["Ga", 0.5, 0.5, 0.4959], ["Ga", 0.6667, 0.8333, 0.4959], ["Ga", 0.5, 0.0, 0.4959], ["Ga", 0.6667, 0.3333, 0.4959], ["Ga", 0.8333, 0.6667, 0.4959], ["Ga", 0.8333, 0.1667, 0.4959], ["N", 0.1667, 0.6667, 0.482], ["N", 0.3333, 1.0, 0.482], ["N", 0.1667, 0.1667, 0.482], ["N", 0.3333, 0.5, 0.482], ["N", 0.5, 0.8333, 0.482], ["N", 0.5, 0.3333, 0.482], ["N", 0.6667, 0.6667, 0.482], ["N", 0.8333, 1.0, 0.482], ["N", 0.6667, 0.1667, 0.482], ["N", 0.8333, 0.5, 0.482], ["N", 0.0, 0.8333, 0.482], ["N", 1.0, 0.3333, 0.482], ["Ga", 0.1667, 0.6667, 0.4395], ["Ga", 0.3333, 1.0, 0.4395], ["Ga", 0.1667, 0.1667, 0.4395], ["Ga", 0.3333, 0.5, 0.4395], ["Ga", 0.5, 0.8333, 0.4395], ["Ga", 0.5, 0.3333, 0.4395], ["Ga", 0.6667, 0.6667, 0.4395], ["Ga", 0.8333, 1.0, 0.4395], ["Ga", 0.6667, 0.1667, 0.4395], ["Ga", 0.8333, 0.5, 0.4395], ["Ga", 0.0, 0.8333, 0.4395], ["Ga", 1.0, 0.3333, 0.4395], ["N", 0.0, 0.5, 0.4257], ["N", 0.1667, 0.8333, 0.4257], ["N", 0.0, 0.0, 0.4257], ["N", 0.1667, 0.3333, 0.4257], ["N", 0.3333, 0.6667, 0.4257], ["N", 0.3333, 0.1667, 0.4257], ["N", 0.5, 0.5, 0.4257], ["N", 0.6667, 0.8333, 0.4257], ["N", 0.5, 0.0, 0.4257], ["N", 0.6667, 0.3333, 0.4257], ["N", 0.8333, 0.6667, 0.4257], ["N", 0.8333, 0.1667, 0.4257], ["Ga", 0.0, 0.5, 0.3832], ["Ga", 0.1667, 0.8333, 0.3832], ["Ga", 0.0, 0.0, 0.3832], ["Ga", 0.1667, 0.3333, 0.3832], ["Ga", 0.3333, 0.6667, 0.3832], ["Ga", 0.3333, 0.1667, 0.3832], ["Ga", 0.5, 0.5, 0.3832], ["Ga", 0.6667, 0.8333, 0.3832], ["Ga", 0.5, 0.0, 0.3832], ["Ga", 0.6667, 0.3333, 0.3832], ["Ga", 0.8333, 0.6667, 0.3832], ["Ga", 0.8333, 0.1667, 0.3832], ["N", 0.1667, 0.6667, 0.3693], ["N", 0.3333, 1.0, 0.3693], ["N", 0.1667, 0.1667, 0.3693], ["N", 0.3333, 0.5, 0.3693], ["N", 0.5, 0.8333, 0.3693], ["N", 0.5, 0.3333, 0.3693], ["N", 0.6667, 0.6667, 0.3693], ["N", 0.8333, 1.0, 0.3693], ["N", 0.6667, 0.1667, 0.3693], ["N", 0.8333, 0.5, 0.3693], ["N", 0.0, 0.8333, 0.3693], ["N", 1.0, 0.3333, 0.3693], ["H", 0.3333, 1.0, 0.3472], ["H", 0.1667, 0.1667, 0.3472], ["H", 0.3333, 0.5, 0.3472], ["H", 0.5, 0.8333, 0.3472], ["H", 0.6667, 0.6667, 0.3472], ["H", 0.6667, 0.1667, 0.3472], ["H", 0.8333, 0.5, 0.3472], ["H", 0.0, 0.8333, 0.3472], ["H", 1.0, 0.3333, 0.3472], ["Ga", 0.0033, 0.5044, 0.9985], ["Ga", 0.1671, 0.8302, 0.0003], ["Ga", 0.9952, 0.9912, 0.9999], ["Ga", 0.1699, 0.3266, 0.9998], ["Ga", 0.345, 0.6643, 0.0016], ["Ga", 0.3272, 0.1655, 0.9989], ["Ga", 0.4903, 0.5103, 0.9992], ["Ga", 0.6657, 0.84, 0.0001], ["Ga", 0.4918, 0.9966, 0.0028], ["Ga", 0.6629, 0.3305, 0.9981], ["Ga", 0.8325, 0.6692, 0.9982], ["Ga", 0.8357, 0.1686, 0.0002], ["N", 0.1749, 0.6667, 0.0131], ["N", 0.3277, 0.0008, 0.0144], ["N", 0.1592, 0.1572, 0.0145], ["N", 0.3254, 0.4934, 0.0162], ["N", 0.4997, 0.8351, 0.0157], ["N", 0.497, 0.3388, 0.0107], ["N", 0.6644, 0.6689, 0.0128], ["N", 0.8332, 0.0008, 0.0142], ["N", 0.6638, 0.1662, 0.014], ["N", 0.8304, 0.4987, 0.0118], ["N", 0.0005, 0.8274, 0.0143], ["N", 0.0045, 0.3369, 0.012], ["Ga", 0.168, 0.6667, 0.0559], ["Ga", 0.3319, 0.0002, 0.0565], ["Ga", 0.1655, 0.165, 0.0562], ["Ga", 0.3324, 0.4988, 0.0574], ["Ga", 0.5002, 0.8334, 0.0573], ["Ga", 0.4996, 0.3343, 0.055], ["Ga", 0.6666, 0.6669, 0.0556], ["Ga", 0.8335, 0.0, 0.0562], ["Ga", 0.6668, 0.1671, 0.0562], ["Ga", 0.8328, 0.5, 0.0551], ["Ga", 0.0001, 0.8327, 0.0562], ["Ga", 0.0014, 0.3343, 0.0554], ["N", 0.0, 0.5, 0.0702], ["N", 0.1667, 0.8333, 0.0702], ["N", 0.0, 0.0, 0.0702], ["N", 0.1667, 0.3333, 0.0702], ["N", 0.3333, 0.6667, 0.0702], ["N", 0.3333, 0.1667, 0.0702], ["N", 0.5, 0.5, 0.0702], ["N", 0.6667, 0.8333, 0.0702], ["N", 0.5, 0.0, 0.0702], ["N", 0.6667, 0.3333, 0.0702], ["N", 0.8333, 0.6667, 0.0702], ["N", 0.8333, 0.1667, 0.0702], ["Ga", 0.0, 0.5, 0.1127], ["Ga", 0.1667, 0.8333, 0.1127], ["Ga", 0.0, 0.0, 0.1127], ["Ga", 0.1667, 0.3333, 0.1127], ["Ga", 0.3333, 0.6667, 0.1127], ["Ga", 0.3333, 0.1667, 0.1127], ["Ga", 0.5, 0.5, 0.1127], ["Ga", 0.6667, 0.8333, 0.1127], ["Ga", 0.5, 0.0, 0.1127], ["Ga", 0.6667, 0.3333, 0.1127], ["Ga", 0.8333, 0.6667, 0.1127], ["Ga", 0.8333, 0.1667, 0.1127], ["N", 0.1667, 0.6667, 0.1265], ["N", 0.3333, 1.0, 0.1265], ["N", 0.1667, 0.1667, 0.1265], ["N", 0.3333, 0.5, 0.1265], ["N", 0.5, 0.8333, 0.1265], ["N", 0.5, 0.3333, 0.1265], ["N", 0.6667, 0.6667, 0.1265], ["N", 0.8333, 1.0, 0.1265], ["N", 0.6667, 0.1667, 0.1265], ["N", 0.8333, 0.5, 0.1265], ["N", 0.0, 0.8333, 0.1265], ["N", 1.0, 0.3333, 0.1265], ["Ga", 0.1667, 0.6667, 0.169], ["Ga", 0.3333, 1.0, 0.169], ["Ga", 0.1667, 0.1667, 0.169], ["Ga", 0.3333, 0.5, 0.169], ["Ga", 0.5, 0.8333, 0.169], ["Ga", 0.5, 0.3333, 0.169], ["Ga", 0.6667, 0.6667, 0.169], ["Ga", 0.8333, 1.0, 0.169], ["Ga", 0.6667, 0.1667, 0.169], ["Ga", 0.8333, 0.5, 0.169], ["Ga", 0.0, 0.8333, 0.169], ["Ga", 1.0, 0.3333, 0.169], ["N", 0.0, 0.5, 0.1829], ["N", 0.1667, 0.8333, 0.1829], ["N", 0.0, 0.0, 0.1829], ["N", 0.1667, 0.3333, 0.1829], ["N", 0.3333, 0.6667, 0.1829], ["N", 0.3333, 0.1667, 0.1829], ["N", 0.5, 0.5, 0.1829], ["N", 0.6667, 0.8333, 0.1829], ["N", 0.5, 0.0, 0.1829], ["N", 0.6667, 0.3333, 0.1829], ["N", 0.8333, 0.6667, 0.1829], ["N", 0.8333, 0.1667, 0.1829], ["Ga", 0.0, 0.5, 0.2253], ["Ga", 0.1667, 0.8333, 0.2253], ["Ga", 0.0, 0.0, 0.2253], ["Ga", 0.1667, 0.3333, 0.2253], ["Ga", 0.3333, 0.6667, 0.2253], ["Ga", 0.3333, 0.1667, 0.2253], ["Ga", 0.5, 0.5, 0.2253], ["Ga", 0.6667, 0.8333, 0.2253], ["Ga", 0.5, 0.0, 0.2253], ["Ga", 0.6667, 0.3333, 0.2253], ["Ga", 0.8333, 0.6667, 0.2253], ["Ga", 0.8333, 0.1667, 0.2253], ["N", 0.1667, 0.6667, 0.2392], ["N", 0.3333, 1.0, 0.2392], ["N", 0.1667, 0.1667, 0.2392], ["N", 0.3333, 0.5, 0.2392], ["N", 0.5, 0.8333, 0.2392], ["N", 0.5, 0.3333, 0.2392], ["N", 0.6667, 0.6667, 0.2392], ["N", 0.8333, 1.0, 0.2392], ["N", 0.6667, 0.1667, 0.2392], ["N", 0.8333, 0.5, 0.2392], ["N", 0.0, 0.8333, 0.2392], ["N", 1.0, 0.3333, 0.2392], ["H", 0.3333, 1.0, 0.2613], ["H", 0.1667, 0.1667, 0.2613], ["H", 0.3333, 0.5, 0.2613], ["H", 0.5, 0.8333, 0.2613], ["H", 0.6667, 0.6667, 0.2613], ["H", 0.6667, 0.1667, 0.2613], ["H", 0.8333, 0.5, 0.2613], ["H", 0.0, 0.8333, 0.2613], ["H", 1.0, 0.3333, 0.2613], ["Hf", 0.8213, 0.4763, 0.6726], ["O", 0.8901, 0.5288, 0.7159], ["O", 0.3894, 0.6257, 0.8612], ["O", 0.0025, 0.8751, 0.8091], ["Hf", 0.8984, 0.344, 0.728], ["O", 0.6221, 0.3765, 0.8762], ["O", 0.4781, 0.324, 0.7502], ["O", 0.4597, 0.9702, 0.9631], ["O", 0.2162, 0.0136, 0.9027], ["O", 0.522, 0.1419, 0.9197], ["Hf", 0.6483, 0.0688, 0.9425], ["B", 0.1966, 0.9664, 0.6582], ["O", 0.3962, 0.4723, 0.8063], ["O", 0.0686, 0.6869, 0.9168], ["B", 0.2444, 0.2179, 0.9482], ["O", 0.0127, 0.142, 0.8198], ["B", 0.9816, 0.6073, 0.8952], ["O", 0.4212, 0.3081, 0.674], ["B", 0.8915, 0.0774, 0.7122], ["O", 0.255, 0.3239, 0.9653], ["O", 0.5032, 0.9803, 0.6521], ["O", 0.2135, 0.7573, 0.7745], ["O", 0.6891, 0.0095, 0.9059], ["B", 0.306, 0.7088, 0.7724], ["O", 0.7682, 0.2975, 0.7597], ["B", 0.8829, 0.8368, 0.9474], ["O", 0.5466, 0.0934, 0.7681], ["O", 0.556, 0.6346, 0.6911], ["O", 0.6992, 0.8687, 0.8623], ["O", 0.4511, 0.6342, 0.9696], ["B", 0.5769, 0.6496, 0.6627], ["O", 0.0784, 0.4368, 0.6898], ["B", 0.3761, 0.5442, 0.7846], ["O", 0.4188, 0.7953, 0.7554], ["Hf", 0.3606, 0.9605, 0.7556], ["B", 0.1714, 0.5131, 0.7128], ["O", 0.823, 0.4424, 0.8494], ["O", 0.5339, 0.1222, 0.7061], ["O", 0.2979, 0.6262, 0.7072], ["B", 0.4329, 0.2166, 0.8253], ["O", 0.0477, 0.0627, 0.8824], ["O", 0.2054, 0.8488, 0.6496], ["O", 0.7976, 0.2878, 0.6869], ["B", 0.5219, 0.3757, 0.8941], ["O", 0.5177, 0.7156, 0.9204], ["O", 0.2321, 0.0756, 0.6408], ["Hf", 0.8443, 0.977, 0.8917], ["O", 0.1276, 0.3325, 0.8527], ["O", 0.0326, 0.6371, 0.8673], ["O", 0.2847, 0.8799, 0.8388], ["B", 0.5275, 0.3918, 0.6577], ["O", 0.3796, 0.8629, 0.9034], ["B", 0.868, 0.0308, 0.6583], ["O", 0.7376, 0.5515, 0.7512], ["O", 0.1661, 0.8065, 0.9589], ["Hf", 0.5263, 0.7186, 0.7277], ["O", 0.6378, 0.866, 0.9602], ["Hf", 0.1394, 0.0907, 0.7987], ["Hf", 0.57, 0.4668, 0.7819], ["B", 0.0139, 0.2098, 0.8448], ["O", 0.532, 0.8724, 0.7003], ["O", 0.1326, 0.3579, 0.6463], ["O", 0.6403, 0.279, 0.9587], ["O", 0.1028, 0.4609, 0.7383], ["Hf", 0.3207, 0.9616, 0.9291], ["O", 0.2997, 0.134, 0.9583], ["B", 0.0754, 0.6739, 0.9464], ["O", 0.3148, 0.6661, 0.6471], ["O", 0.8544, 0.6339, 0.6483], ["O", 0.7042, 0.643, 0.8007], ["O", 0.8461, 0.8449, 0.9192], ["B", 0.953, 0.5541, 0.8442], ["O", 0.3024, 0.2074, 0.8268], ["B", 0.4178, 0.9851, 0.8423], ["O", 0.6268, 0.7669, 0.6467], ["Hf", 0.6589, 0.0727, 0.685], ["O", 0.1833, 0.196, 0.9217], ["O", 0.0161, 0.5508, 0.9599], ["O", 0.2592, 0.857, 0.7117], ["Hf", 0.4644, 0.2518, 0.7129], ["O", 0.9705, 0.9616, 0.9609], ["O", 0.5398, 0.518, 0.6462], ["B", 0.5623, 0.2657, 0.9346], ["O", 0.6618, 0.4418, 0.7036], ["B", 0.6793, 0.1878, 0.778], ["O", 0.4187, 0.3865, 0.8812], ["O", 0.7271, 0.9179, 0.8011], ["B", 0.073, 0.4213, 0.6598], ["O", 0.8451, 0.5046, 0.8996], ["O", 0.9853, 0.4663, 0.647], ["O", 0.0244, 0.1189, 0.7196], ["B", 0.7586, 0.5111, 0.7262], ["O", 0.9924, 0.9836, 0.762], ["O", 0.4618, 0.1219, 0.8382], ["Hf", 0.3505, 0.7992, 0.6772], ["O", 0.8264, 0.1693, 0.9611], ["O", 0.0039, 0.5966, 0.8173], ["B", 0.5351, 0.7362, 0.9489], ["B", 0.7625, 0.4384, 0.8757], ["O", 0.255, 0.9942, 0.7861], ["O", 0.5208, 0.9496, 0.848], ["B", 0.0647, 0.1086, 0.7477], ["Hf", 0.1317, 0.7995, 0.8113], ["O", 0.8133, 0.1272, 0.7246], ["O", 0.2845, 0.0651, 0.7282], ["O", 0.1534, 0.971, 0.6857], ["O", 0.5292, 0.3606, 0.9238], ["O", 0.5383, 0.3228, 0.8105], ["Hf", 0.3309, 0.4356, 0.85], ["O", 0.8025, 0.1003, 0.6463], ["O", 0.8319, 0.7069, 0.9597], ["O", 0.2902, 0.5986, 0.7881], ["O", 0.4523, 0.5614, 0.7599], ["O", 0.8248, 1.0, 0.6873], ["B", 0.1495, 0.0886, 0.9021], ["Hf", 0.7205, 0.0317, 0.8315], ["Hf", 0.8093, 0.823, 0.7823], ["O", 0.8847, 0.1511, 0.8591], ["O", 0.6316, 0.3601, 0.6479], ["O", 0.7239, 0.1694, 0.8038], ["Hf", 0.5002, 0.8012, 0.8835], ["B", 0.224, 0.9588, 0.7082], ["O", 0.9514, 0.9936, 0.646], ["O", 0.7082, 0.8039, 0.7445], ["O", 0.1708, 0.2109, 0.7628]]}, "structure_after_r2scan": {"lattice_angstrom": [[9.567, 5.524, 0.0], [-9.567, 5.524, 0.0], [0.0, 0.0, 46.107]], "sites_fractional": [["Ga", 0.9986, 0.4964, 0.6063], ["Ga", 0.1731, 0.8339, 0.6094], ["Ga", 0.9984, 0.0025, 0.6076], ["Ga", 0.1638, 0.3361, 0.6087], ["Ga", 0.3335, 0.6681, 0.6087], ["Ga", 0.3229, 0.1562, 0.607], ["Ga", 0.5036, 0.5047, 0.6055], ["Ga", 0.6643, 0.8257, 0.608], ["Ga", 0.5024, 0.9993, 0.6119], ["Ga", 0.6619, 0.3363, 0.608], ["Ga", 0.8396, 0.6683, 0.61], ["Ga", 0.8309, 0.1603, 0.607], ["N", 0.1647, 0.6652, 0.5945], ["N", 0.3392, 0.9976, 0.5942], ["N", 0.1634, 0.1707, 0.5941], ["N", 0.3345, 0.5016, 0.5949], ["N", 0.5015, 0.835, 0.5952], ["N", 0.4922, 0.3291, 0.5952], ["N", 0.6736, 0.6654, 0.5933], ["N", 0.8274, 0.9934, 0.5932], ["N", 0.6651, 0.1688, 0.5967], ["N", 0.8316, 0.4977, 0.5944], ["N", 0.006, 0.8369, 0.5959], ["N", 0.9951, 0.3285, 0.5935], ["Ga", 0.1668, 0.6673, 0.5522], ["Ga", 0.3347, 0.999, 0.5524], ["Ga", 0.1658, 0.1676, 0.5521], ["Ga", 0.3329, 0.5003, 0.5522], ["Ga", 0.5005, 0.8344, 0.5528], ["Ga", 0.4986, 0.3323, 0.5521], ["Ga", 0.6689, 0.6677, 0.5517], ["Ga", 0.8323, 0.9986, 0.5517], ["Ga", 0.6656, 0.1662, 0.553], ["Ga", 0.8331, 0.5002, 0.5522], ["Ga", 0.001, 0.8337, 0.553], ["Ga", 0.9994, 0.3324, 0.5517], ["N", 0.0, 0.5, 0.5383], ["N", 0.1667, 0.8333, 0.5383], ["N", 0.0, 0.0, 0.5383], ["N", 0.1667, 0.3333, 0.5383], ["N", 0.3333, 0.6667, 0.5383], ["N", 0.3333, 0.1667, 0.5383], ["N", 0.5, 0.5, 0.5383], ["N", 0.6667, 0.8333, 0.5383], ["N", 0.5, 0.0, 0.5383], ["N", 0.6667, 0.3333, 0.5383], ["N", 0.8333, 0.6667, 0.5383], ["N", 0.8333, 0.1667, 0.5383], ["Ga", 0.0, 0.5, 0.4959], ["Ga", 0.1667, 0.8333, 0.4959], ["Ga", 0.0, 0.0, 0.4959], ["Ga", 0.1667, 0.3333, 0.4959], ["Ga", 0.3333, 0.6667, 0.4959], ["Ga", 0.3333, 0.1667, 0.4959], ["Ga", 0.5, 0.5, 0.4959], ["Ga", 0.6667, 0.8333, 0.4959], ["Ga", 0.5, 0.0, 0.4959], ["Ga", 0.6667, 0.3333, 0.4959], ["Ga", 0.8333, 0.6667, 0.4959], ["Ga", 0.8333, 0.1667, 0.4959], ["N", 0.1667, 0.6667, 0.482], ["N", 0.3333, 1.0, 0.482], ["N", 0.1667, 0.1667, 0.482], ["N", 0.3333, 0.5, 0.482], ["N", 0.5, 0.8333, 0.482], ["N", 0.5, 0.3333, 0.482], ["N", 0.6667, 0.6667, 0.482], ["N", 0.8333, 1.0, 0.482], ["N", 0.6667, 0.1667, 0.482], ["N", 0.8333, 0.5, 0.482], ["N", 0.0, 0.8333, 0.482], ["N", 1.0, 0.3333, 0.482], ["Ga", 0.1667, 0.6667, 0.4395], ["Ga", 0.3333, 1.0, 0.4395], ["Ga", 0.1667, 0.1667, 0.4395], ["Ga", 0.3333, 0.5, 0.4395], ["Ga", 0.5, 0.8333, 0.4395], ["Ga", 0.5, 0.3333, 0.4395], ["Ga", 0.6667, 0.6667, 0.4395], ["Ga", 0.8333, 1.0, 0.4395], ["Ga", 0.6667, 0.1667, 0.4395], ["Ga", 0.8333, 0.5, 0.4395], ["Ga", 0.0, 0.8333, 0.4395], ["Ga", 1.0, 0.3333, 0.4395], ["N", 0.0, 0.5, 0.4257], ["N", 0.1667, 0.8333, 0.4257], ["N", 0.0, 0.0, 0.4257], ["N", 0.1667, 0.3333, 0.4257], ["N", 0.3333, 0.6667, 0.4257], ["N", 0.3333, 0.1667, 0.4257], ["N", 0.5, 0.5, 0.4257], ["N", 0.6667, 0.8333, 0.4257], ["N", 0.5, 0.0, 0.4257], ["N", 0.6667, 0.3333, 0.4257], ["N", 0.8333, 0.6667, 0.4257], ["N", 0.8333, 0.1667, 0.4257], ["Ga", 0.0, 0.5, 0.3832], ["Ga", 0.1667, 0.8333, 0.3832], ["Ga", 0.0, 0.0, 0.3832], ["Ga", 0.1667, 0.3333, 0.3832], ["Ga", 0.3333, 0.6667, 0.3832], ["Ga", 0.3333, 0.1667, 0.3832], ["Ga", 0.5, 0.5, 0.3832], ["Ga", 0.6667, 0.8333, 0.3832], ["Ga", 0.5, 0.0, 0.3832], ["Ga", 0.6667, 0.3333, 0.3832], ["Ga", 0.8333, 0.6667, 0.3832], ["Ga", 0.8333, 0.1667, 0.3832], ["N", 0.1667, 0.6667, 0.3693], ["N", 0.3333, 1.0, 0.3693], ["N", 0.1667, 0.1667, 0.3693], ["N", 0.3333, 0.5, 0.3693], ["N", 0.5, 0.8333, 0.3693], ["N", 0.5, 0.3333, 0.3693], ["N", 0.6667, 0.6667, 0.3693], ["N", 0.8333, 1.0, 0.3693], ["N", 0.6667, 0.1667, 0.3693], ["N", 0.8333, 0.5, 0.3693], ["N", 0.0, 0.8333, 0.3693], ["N", 1.0, 0.3333, 0.3693], ["H", 0.3333, 1.0, 0.3472], ["H", 0.1667, 0.1667, 0.3472], ["H", 0.3333, 0.5, 0.3472], ["H", 0.5, 0.8333, 0.3472], ["H", 0.6667, 0.6667, 0.3472], ["H", 0.6667, 0.1667, 0.3472], ["H", 0.8333, 0.5, 0.3472], ["H", 0.0, 0.8333, 0.3472], ["H", 1.0, 0.3333, 0.3472], ["Ga", 0.0065, 0.5088, 0.9983], ["Ga", 0.1711, 0.834, 0.0012], ["Ga", 0.9974, 0.9937, 0.0002], ["Ga", 0.1722, 0.3274, 0.9995], ["Ga", 0.3479, 0.666, 0.0014], ["Ga", 0.3302, 0.1673, 0.9994], ["Ga", 0.4937, 0.5094, 0.9993], ["Ga", 0.6682, 0.8389, 0.0004], ["Ga", 0.4974, 0.9997, 0.0034], ["Ga", 0.6662, 0.3362, 0.9997], ["Ga", 0.8359, 0.6713, 0.998], ["Ga", 0.8341, 0.1704, 0.0002], ["N", 0.1783, 0.6694, 0.0134], ["N", 0.3321, 0.0036, 0.0148], ["N", 0.1618, 0.159, 0.0147], ["N", 0.3278, 0.4948, 0.0158], ["N", 0.5031, 0.8355, 0.0158], ["N", 0.497, 0.3392, 0.0122], ["N", 0.6672, 0.6692, 0.0129], ["N", 0.8345, 0.0028, 0.0141], ["N", 0.6658, 0.1702, 0.0146], ["N", 0.8361, 0.5036, 0.0126], ["N", 0.0033, 0.8302, 0.0145], ["N", 0.0061, 0.3386, 0.0114], ["Ga", 0.1684, 0.6668, 0.056], ["Ga", 0.3324, 0.0007, 0.0567], ["Ga", 0.1658, 0.1653, 0.0563], ["Ga", 0.3325, 0.4989, 0.0571], ["Ga", 0.5005, 0.8332, 0.0573], ["Ga", 0.4992, 0.3343, 0.0553], ["Ga", 0.6671, 0.6668, 0.0556], ["Ga", 0.8336, 0.0004, 0.0561], ["Ga", 0.667, 0.1677, 0.0565], ["Ga", 0.834, 0.5012, 0.0553], ["Ga", 0.0001, 0.8328, 0.0562], ["Ga", 0.0017, 0.3347, 0.0551], ["N", 0.0, 0.5, 0.0702], ["N", 0.1667, 0.8333, 0.0702], ["N", 0.0, 0.0, 0.0702], ["N", 0.1667, 0.3333, 0.0702], ["N", 0.3333, 0.6667, 0.0702], ["N", 0.3333, 0.1667, 0.0702], ["N", 0.5, 0.5, 0.0702], ["N", 0.6667, 0.8333, 0.0702], ["N", 0.5, 0.0, 0.0702], ["N", 0.6667, 0.3333, 0.0702], ["N", 0.8333, 0.6667, 0.0702], ["N", 0.8333, 0.1667, 0.0702], ["Ga", 0.0, 0.5, 0.1127], ["Ga", 0.1667, 0.8333, 0.1127], ["Ga", 0.0, 0.0, 0.1127], ["Ga", 0.1667, 0.3333, 0.1127], ["Ga", 0.3333, 0.6667, 0.1127], ["Ga", 0.3333, 0.1667, 0.1127], ["Ga", 0.5, 0.5, 0.1127], ["Ga", 0.6667, 0.8333, 0.1127], ["Ga", 0.5, 0.0, 0.1127], ["Ga", 0.6667, 0.3333, 0.1127], ["Ga", 0.8333, 0.6667, 0.1127], ["Ga", 0.8333, 0.1667, 0.1127], ["N", 0.1667, 0.6667, 0.1265], ["N", 0.3333, 1.0, 0.1265], ["N", 0.1667, 0.1667, 0.1265], ["N", 0.3333, 0.5, 0.1265], ["N", 0.5, 0.8333, 0.1265], ["N", 0.5, 0.3333, 0.1265], ["N", 0.6667, 0.6667, 0.1265], ["N", 0.8333, 1.0, 0.1265], ["N", 0.6667, 0.1667, 0.1265], ["N", 0.8333, 0.5, 0.1265], ["N", 0.0, 0.8333, 0.1265], ["N", 1.0, 0.3333, 0.1265], ["Ga", 0.1667, 0.6667, 0.169], ["Ga", 0.3333, 1.0, 0.169], ["Ga", 0.1667, 0.1667, 0.169], ["Ga", 0.3333, 0.5, 0.169], ["Ga", 0.5, 0.8333, 0.169], ["Ga", 0.5, 0.3333, 0.169], ["Ga", 0.6667, 0.6667, 0.169], ["Ga", 0.8333, 1.0, 0.169], ["Ga", 0.6667, 0.1667, 0.169], ["Ga", 0.8333, 0.5, 0.169], ["Ga", 0.0, 0.8333, 0.169], ["Ga", 1.0, 0.3333, 0.169], ["N", 0.0, 0.5, 0.1829], ["N", 0.1667, 0.8333, 0.1829], ["N", 0.0, 0.0, 0.1829], ["N", 0.1667, 0.3333, 0.1829], ["N", 0.3333, 0.6667, 0.1829], ["N", 0.3333, 0.1667, 0.1829], ["N", 0.5, 0.5, 0.1829], ["N", 0.6667, 0.8333, 0.1829], ["N", 0.5, 0.0, 0.1829], ["N", 0.6667, 0.3333, 0.1829], ["N", 0.8333, 0.6667, 0.1829], ["N", 0.8333, 0.1667, 0.1829], ["Ga", 0.0, 0.5, 0.2253], ["Ga", 0.1667, 0.8333, 0.2253], ["Ga", 0.0, 0.0, 0.2253], ["Ga", 0.1667, 0.3333, 0.2253], ["Ga", 0.3333, 0.6667, 0.2253], ["Ga", 0.3333, 0.1667, 0.2253], ["Ga", 0.5, 0.5, 0.2253], ["Ga", 0.6667, 0.8333, 0.2253], ["Ga", 0.5, 0.0, 0.2253], ["Ga", 0.6667, 0.3333, 0.2253], ["Ga", 0.8333, 0.6667, 0.2253], ["Ga", 0.8333, 0.1667, 0.2253], ["N", 0.1667, 0.6667, 0.2392], ["N", 0.3333, 1.0, 0.2392], ["N", 0.1667, 0.1667, 0.2392], ["N", 0.3333, 0.5, 0.2392], ["N", 0.5, 0.8333, 0.2392], ["N", 0.5, 0.3333, 0.2392], ["N", 0.6667, 0.6667, 0.2392], ["N", 0.8333, 1.0, 0.2392], ["N", 0.6667, 0.1667, 0.2392], ["N", 0.8333, 0.5, 0.2392], ["N", 0.0, 0.8333, 0.2392], ["N", 1.0, 0.3333, 0.2392], ["H", 0.3333, 1.0, 0.2613], ["H", 0.1667, 0.1667, 0.2613], ["H", 0.3333, 0.5, 0.2613], ["H", 0.5, 0.8333, 0.2613], ["H", 0.6667, 0.6667, 0.2613], ["H", 0.6667, 0.1667, 0.2613], ["H", 0.8333, 0.5, 0.2613], ["H", 0.0, 0.8333, 0.2613], ["H", 1.0, 0.3333, 0.2613], ["Hf", 0.8396, 0.4926, 0.673], ["O", 0.9176, 0.5519, 0.7155], ["O", 0.4164, 0.6463, 0.86], ["O", 0.0437, 0.9141, 0.8073], ["Hf", 0.9234, 0.3663, 0.7286], ["O", 0.6613, 0.3913, 0.8783], ["O", 0.5124, 0.3451, 0.7531], ["O", 0.468, 0.9659, 0.9646], ["O", 0.2588, 0.035, 0.9014], ["O", 0.5536, 0.1598, 0.9272], ["Hf", 0.6486, 0.0419, 0.9396], ["B", 0.2106, 0.981, 0.6591], ["O", 0.4298, 0.5003, 0.8052], ["O", 0.111, 0.7084, 0.9171], ["B", 0.252, 0.2179, 0.9476], ["O", 0.0653, 0.1852, 0.8179], ["B", 0.0223, 0.6364, 0.8948], ["O", 0.4411, 0.3285, 0.6774], ["B", 0.916, 0.1039, 0.7122], ["O", 0.2547, 0.3191, 0.965], ["O", 0.5162, 1.0, 0.6532], ["O", 0.2569, 0.7932, 0.7735], ["O", 0.7262, 0.0116, 0.904], ["B", 0.346, 0.7413, 0.7712], ["O", 0.8021, 0.3252, 0.7616], ["B", 0.8979, 0.8454, 0.947], ["O", 0.5843, 0.1182, 0.7719], ["O", 0.5833, 0.6507, 0.6913], ["O", 0.7238, 0.8758, 0.8598], ["O", 0.4557, 0.6308, 0.9688], ["B", 0.5938, 0.6617, 0.6627], ["O", 0.0982, 0.4596, 0.6898], ["B", 0.411, 0.5723, 0.7834], ["O", 0.4605, 0.8265, 0.7546], ["Hf", 0.4072, 0.9959, 0.7541], ["B", 0.1937, 0.5328, 0.7128], ["O", 0.86, 0.4817, 0.849], ["O", 0.5567, 0.1352, 0.712], ["O", 0.3202, 0.6461, 0.7075], ["B", 0.4735, 0.2499, 0.8257], ["O", 0.0812, 0.063, 0.8791], ["O", 0.2139, 0.8608, 0.65], ["O", 0.8127, 0.3044, 0.6877], ["B", 0.5511, 0.3899, 0.8925], ["O", 0.5327, 0.7148, 0.9192], ["O", 0.2584, 0.0973, 0.6434], ["Hf", 0.8776, 0.9802, 0.8881], ["O", 0.1599, 0.3512, 0.856], ["O", 0.0748, 0.6671, 0.8672], ["O", 0.3186, 0.9125, 0.8386], ["B", 0.5405, 0.4048, 0.659], ["O", 0.439, 0.8979, 0.9078], ["B", 0.8833, 0.0471, 0.6586], ["O", 0.7733, 0.5825, 0.7515], ["O", 0.1784, 0.8203, 0.9602], ["Hf", 0.5632, 0.7446, 0.7273], ["O", 0.6459, 0.8584, 0.9599], ["Hf", 0.1832, 0.1288, 0.796], ["Hf", 0.6098, 0.5, 0.7831], ["B", 0.0532, 0.2331, 0.8444], ["O", 0.5554, 0.8895, 0.6994], ["O", 0.1439, 0.3682, 0.647], ["O", 0.6572, 0.3507, 0.9609], ["O", 0.128, 0.4795, 0.7385], ["Hf", 0.3411, 0.9729, 0.9308], ["O", 0.3084, 0.1358, 0.9586], ["B", 0.0963, 0.6885, 0.9469], ["O", 0.3245, 0.6787, 0.6475], ["O", 0.8621, 0.6455, 0.6483], ["O", 0.7407, 0.6806, 0.8006], ["O", 0.8746, 0.8543, 0.9178], ["B", 0.991, 0.5918, 0.8437], ["O", 0.3419, 0.2388, 0.8259], ["B", 0.4528, 0.0154, 0.8425], ["O", 0.6396, 0.7787, 0.6468], ["Hf", 0.6769, 0.0911, 0.6859], ["O", 0.1957, 0.1965, 0.9205], ["O", 0.0293, 0.5649, 0.96], ["O", 0.2882, 0.8829, 0.7113], ["Hf", 0.4933, 0.2756, 0.7156], ["O", 0.9784, 0.9706, 0.9612], ["O", 0.5493, 0.528, 0.6465], ["B", 0.5829, 0.291, 0.937], ["O", 0.6873, 0.4616, 0.7053], ["B", 0.7167, 0.2173, 0.7806], ["O", 0.4632, 0.4163, 0.8769], ["O", 0.7696, 0.9554, 0.7997], ["B", 0.0887, 0.4369, 0.6601], ["O", 0.8843, 0.5407, 0.8993], ["O", 0.9986, 0.4789, 0.6471], ["O", 0.0523, 0.1546, 0.7182], ["B", 0.7893, 0.5371, 0.7266], ["O", 0.0304, 0.0208, 0.7603], ["O", 0.5, 0.1532, 0.8387], ["Hf", 0.3688, 0.8139, 0.6778], ["O", 0.8072, 0.1657, 0.9615], ["O", 0.0401, 0.638, 0.8169], ["B", 0.5428, 0.7293, 0.9481], ["B", 0.8007, 0.4701, 0.8758], ["O", 0.2989, 0.0302, 0.7846], ["O", 0.5519, 0.9753, 0.8492], ["B", 0.1005, 0.1454, 0.7456], ["Hf", 0.1729, 0.8381, 0.8095], ["O", 0.8361, 0.1494, 0.7256], ["O", 0.309, 0.0894, 0.7277], ["O", 0.1648, 0.9817, 0.6869], ["O", 0.5282, 0.3589, 0.9212], ["O", 0.5823, 0.3618, 0.8128], ["Hf", 0.3616, 0.4571, 0.8485], ["O", 0.8143, 0.113, 0.6466], ["O", 0.8419, 0.7163, 0.9598], ["O", 0.3272, 0.6291, 0.7868], ["O", 0.4902, 0.59, 0.7591], ["O", 0.8466, 0.0235, 0.688], ["B", 0.1803, 0.098, 0.8998], ["Hf", 0.75, 0.0541, 0.8316], ["Hf", 0.8499, 0.8583, 0.7812], ["O", 0.9204, 0.1592, 0.8577], ["O", 0.643, 0.3711, 0.6491], ["O", 0.7641, 0.2049, 0.8068], ["Hf", 0.5341, 0.8171, 0.8827], ["B", 0.247, 0.9807, 0.7084], ["O", 0.966, 0.0086, 0.6462], ["O", 0.7452, 0.8355, 0.7434], ["O", 0.2096, 0.2483, 0.76]]}, "definitions": "The barrier for holes is the channel's valence edge less the insulator's, and that for electrons is the insulator's conduction edge less the channel's. By our own rule, the glass's valence edge passes over one filled level for every 20 anions, which in oxides usually puts it 0.2 to 0.7 eV under the highest, and with nitrogen can put it further. Its conduction edge passes over up to as many empty levels that are spread over fewer than ten atoms.", "run_times": ["r²SCAN and HSE06 on the channel's crystal (4 atoms): 11 s on 16 vCPUs (Intel Xeon).", "melt, quench and vibrations of the glass with PET-MAD, 6 runs (116 atoms): 936 to 1,379 s each on 4 vCPUs (Intel Xeon).", "r²SCAN relaxation of the glass in the DFT code, 6 runs (116 atoms): 225 to 926 s each on 16 vCPUs (AMD EPYC).", "levels of the glass in the DFT code, once with HSE06 and twice with dielectric-dependent PBE0, 6 runs (116 atoms): 407 to 708 s each on 16 vCPUs (AMD EPYC, Intel Xeon).", "melt and quench of the insulator on the channel with PET-MAD, 10 runs (293 atoms): 593 to 2,355 s each on 16 vCPUs (AMD EPYC, Intel Xeon).", "r²SCAN relaxation of the stack in the DFT code, 10 runs (383 atoms): 440 to 1,163 s each on 16 vCPUs (AMD EPYC, Intel Xeon)."]}